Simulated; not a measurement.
{"series": "GaN with n Dy on cation sites, in a cell of 48 formula units, stress-free", "what_changes": "the number n", "about": "These values are gathered from the members' own records, and the series may have further members that aren't given here. A pair of members is compared in the methods that have both. The methods disagree on it if two put it in opposite orders, each by more than any stated margin, and it's otherwise too close to tell if one is within that margin. Signs are counted likewise. A percentage is null where the mean size is within the margin. Agreement between methods doesn't show that they're right.", "quantities": [{"quantity": "the rock salt phase's energy over the wurtzite phase's, in meV per formula unit", "methods_and_checks": ["DFT, from structures that the learned potential PET-MAD proposed. Each semilocal functional has its own relaxations, and any other method is a single point on those of r²SCAN+rVV10. Rock salt's cations are always quasi-random. The nearest checks against measurements follow, for r²SCAN+rVV10. The dopant's share past which rock salt is lower than wurtzite, against where it first appears in films: 33% off on 4 values (mark 25%). This missed our marks. It's 49% against 35 to 40% in AlScN, 37% against 58% in ZnMgO, and 19% against 30% in AlCrN."], "members": [{"member": "n = 0 (Ga48N48)", "r²SCAN+rVV10": 891.3, "r²SCAN": 947.1, "PBEsol": 860.5, "LDA": 880.6, "HSE06": 955.1, "RPA@r²SCAN": 882.7}, {"member": "n = 2 (Ga46Dy2N48)", "r²SCAN+rVV10": 825.3, "r²SCAN": 880.7, "PBEsol": 788.6, "LDA": 806.4, "HSE06": 890.8}, {"member": "n = 4 (Ga44Dy4N48)", "r²SCAN+rVV10": 756.7, "r²SCAN": 811.6, "PBEsol": 717.4, "LDA": 732.4, "HSE06": 823.5}, {"member": "n = 8 (Ga40Dy8N48)", "note": "Its own record lists a doubt. In r²SCAN, the rock salt phase distorted past our own limit of 0.40 Å rms.", "r²SCAN+rVV10": 630.7, "PBEsol": 593.3, "LDA": 605.0, "HSE06": 684.2}, {"member": "n = 12 (Ga36Dy12N48)", "note": "Its own record lists a doubt. In r²SCAN, the rock salt phase distorted past our own limit of 0.40 Å rms.", "r²SCAN+rVV10": 536.8, "PBEsol": 502.8, "LDA": 511.1, "HSE06": 591.3}, {"member": "n = 16 (Ga32Dy16N48)", "note": "Its own record lists a doubt. In r²SCAN, the rock salt phase distorted past our own limit of 0.40 Å rms.", "r²SCAN+rVV10": 429.4, "PBEsol": 402.3, "LDA": 407.3, "HSE06": 479.5}], "agreement": {"margin": 2.0, "all methods": {"on_each_member's_sign": {"agree": 6, "disagree": 0}, "on_each_pair's_order": {"agree": 15, "disagree": 0}}, "PBEsol against r²SCAN+rVV10": {"on_each_member's_sign": {"agree": 6, "disagree": 0}, "on_each_pair's_order": {"agree": 15, "disagree": 0}, "mean_difference": -34.2, "mean_absolute_difference_as_percent_of_the_mean_size": 5.0, "mean_absolute_difference_in_changes_between_members_as_percent_of_their_mean_size": 2.5}, "LDA against r²SCAN+rVV10": {"on_each_member's_sign": {"agree": 6, "disagree": 0}, "on_each_pair's_order": {"agree": 15, "disagree": 0}, "mean_difference": -21.2, "mean_absolute_difference_as_percent_of_the_mean_size": 3.1, "mean_absolute_difference_in_changes_between_members_as_percent_of_their_mean_size": 3.0}, "HSE06 against r²SCAN+rVV10": {"on_each_member's_sign": {"agree": 6, "disagree": 0}, "on_each_pair's_order": {"agree": 15, "disagree": 0}, "mean_difference": 59.0, "mean_absolute_difference_as_percent_of_the_mean_size": 8.7, "mean_absolute_difference_in_changes_between_members_as_percent_of_their_mean_size": 3.9}, "r²SCAN against r²SCAN+rVV10": {"on_each_member's_sign": {"agree": 3, "disagree": 0}, "on_each_pair's_order": {"agree": 3, "disagree": 0}, "mean_difference": 55.4, "mean_absolute_difference_as_percent_of_the_mean_size": 6.7, "mean_absolute_difference_in_changes_between_members_as_percent_of_their_mean_size": 0.7}}}, {"quantity": "the wurtzite phase's gap, in eV", "methods_and_checks": ["DFT, from structures that the learned potential PET-MAD proposed. Each semilocal functional has its own relaxations, and any other method is a single point on those of r²SCAN+rVV10. The gap counts a defect's level. The nearest checks against measurements follow. The HSE06 gap, against AlScN, AlBN, AlYN and ZnMgO films: 12% off on 13 values (mark 10%); the changes are 39% off; 7 of 8 go the right way. This missed our marks."], "members": [{"member": "n = 0 (Ga48N48)", "r²SCAN+rVV10": 2.37, "r²SCAN": 2.36, "PBEsol": 1.89, "LDA": 2.13, "HSE06": 3.26, "G₀W₀@r²SCAN": 3.6}, {"member": "n = 2 (Ga46Dy2N48)", "r²SCAN+rVV10": 2.38, "r²SCAN": 2.38, "PBEsol": 1.91, "LDA": 2.14, "HSE06": 3.26}, {"member": "n = 4 (Ga44Dy4N48)", "r²SCAN+rVV10": 2.35, "r²SCAN": 2.34, "PBEsol": 1.89, "LDA": 2.12, "HSE06": 3.21}, {"member": "n = 8 (Ga40Dy8N48)", "r²SCAN+rVV10": 2.32, "r²SCAN": 2.32, "PBEsol": 1.86, "LDA": 2.05, "HSE06": 3.16}, {"member": "n = 12 (Ga36Dy12N48)", "r²SCAN+rVV10": 2.21, "r²SCAN": 2.22, "PBEsol": 1.78, "LDA": 1.96, "HSE06": 3.04}, {"member": "n = 16 (Ga32Dy16N48)", "r²SCAN+rVV10": 2.22, "r²SCAN": 2.22, "PBEsol": 1.79, "LDA": 1.96, "HSE06": 3.02}], "agreement": {"margin": 0.03, "all methods": {"on_each_member's_sign": {"agree": 6, "disagree": 0}, "on_each_pair's_order": {"agree": 9, "disagree": 0, "too_close_to_tell": 6}}, "r²SCAN against r²SCAN+rVV10": {"on_each_member's_sign": {"agree": 6, "disagree": 0}, "on_each_pair's_order": {"agree": 10, "disagree": 0, "too_close_to_tell": 5}, "mean_difference": -0.00167, "mean_absolute_difference_as_percent_of_the_mean_size": 0.2, "mean_absolute_difference_in_changes_between_members_as_percent_of_their_mean_size": 9.8}, "PBEsol against r²SCAN+rVV10": {"on_each_member's_sign": {"agree": 6, "disagree": 0}, "on_each_pair's_order": {"agree": 9, "disagree": 0, "too_close_to_tell": 6}, "mean_difference": -0.455, "mean_absolute_difference_as_percent_of_the_mean_size": 19.7, "mean_absolute_difference_in_changes_between_members_as_percent_of_their_mean_size": 27.8}, "LDA against r²SCAN+rVV10": {"on_each_member's_sign": {"agree": 6, "disagree": 0}, "on_each_pair's_order": {"agree": 10, "disagree": 0, "too_close_to_tell": 5}, "mean_difference": -0.248, "mean_absolute_difference_as_percent_of_the_mean_size": 10.8, "mean_absolute_difference_in_changes_between_members_as_percent_of_their_mean_size": 20.3}, "HSE06 against r²SCAN+rVV10": {"on_each_member's_sign": {"agree": 6, "disagree": 0}, "on_each_pair's_order": {"agree": 10, "disagree": 0, "too_close_to_tell": 5}, "mean_difference": 0.85, "mean_absolute_difference_as_percent_of_the_mean_size": 36.8, "mean_absolute_difference_in_changes_between_members_as_percent_of_their_mean_size": 46.6}}}, {"quantity": "the barrier to uniform reversal by the layered hexagonal structure, in meV per formula unit", "methods_and_checks": ["DFT, from structures that the learned potential PET-MAD proposed. Each semilocal functional has its own relaxations, and any other method is a single point on those of r²SCAN+rVV10. A barrier is its top over the starting state, so it leaves out the larger climb from any lower structure on the way. Barriers have no measured values. The nearest checks against measurements follow, for r²SCAN+rVV10. The steepest slope of a uniform reversal's energy against its polarisation, in stress-free cells, against alloy films' coercive fields: 4.0 times as large on 9 values (mark 50%). This missed our marks. In clamped AlScN it's 6 times. Films switch by nuclei and moving walls. That slope's relative changes, against those of coercive fields: the changes are 39% off; 12 of 14 go the right way. This met our marks."], "members": [{"member": "n = 0 (Ga48N48)", "r²SCAN+rVV10": 490.2, "r²SCAN": 495.4, "PBEsol": 468.1, "LDA": 487.0, "HSE06": 489.7, "RPA@r²SCAN": 488.3}, {"member": "n = 2 (Ga46Dy2N48)", "r²SCAN+rVV10": 456.7, "r²SCAN": 462.7, "PBEsol": 433.0, "LDA": 450.0, "HSE06": 457.8}, {"member": "n = 4 (Ga44Dy4N48)", "r²SCAN+rVV10": 419.6, "r²SCAN": 425.8, "PBEsol": 395.0, "LDA": 410.2, "HSE06": 421.8}, {"member": "n = 8 (Ga40Dy8N48)", "r²SCAN+rVV10": 366.4, "r²SCAN": 372.5, "PBEsol": 339.1, "LDA": 351.7, "HSE06": 369.8}, {"member": "n = 12 (Ga36Dy12N48)", "r²SCAN+rVV10": 321.5, "r²SCAN": 327.8, "PBEsol": 293.7, "LDA": 304.1, "HSE06": 326.1}, {"member": "n = 16 (Ga32Dy16N48)", "r²SCAN+rVV10": 263.8, "r²SCAN": 269.3, "PBEsol": 238.6, "LDA": 246.8, "HSE06": 268.0}], "agreement": {"margin": 2.0, "all methods": {"on_each_member's_sign": {"agree": 6, "disagree": 0}, "on_each_pair's_order": {"agree": 15, "disagree": 0}}, "r²SCAN against r²SCAN+rVV10": {"on_each_member's_sign": {"agree": 6, "disagree": 0}, "on_each_pair's_order": {"agree": 15, "disagree": 0}, "mean_difference": 5.88, "mean_absolute_difference_as_percent_of_the_mean_size": 1.5, "mean_absolute_difference_in_changes_between_members_as_percent_of_their_mean_size": 0.5}, "PBEsol against r²SCAN+rVV10": {"on_each_member's_sign": {"agree": 6, "disagree": 0}, "on_each_pair's_order": {"agree": 15, "disagree": 0}, "mean_difference": -25.1, "mean_absolute_difference_as_percent_of_the_mean_size": 6.5, "mean_absolute_difference_in_changes_between_members_as_percent_of_their_mean_size": 2.5}, "LDA against r²SCAN+rVV10": {"on_each_member's_sign": {"agree": 6, "disagree": 0}, "on_each_pair's_order": {"agree": 15, "disagree": 0}, "mean_difference": -11.4, "mean_absolute_difference_as_percent_of_the_mean_size": 3.0, "mean_absolute_difference_in_changes_between_members_as_percent_of_their_mean_size": 6.7}, "HSE06 against r²SCAN+rVV10": {"on_each_member's_sign": {"agree": 6, "disagree": 0}, "on_each_pair's_order": {"agree": 15, "disagree": 0}, "mean_difference": 2.5, "mean_absolute_difference_as_percent_of_the_mean_size": 0.7, "mean_absolute_difference_in_changes_between_members_as_percent_of_their_mean_size": 2.3}}}, {"quantity": "the barrier on the lowest free path found, in meV per formula unit", "methods_and_checks": ["DFT, from structures that the learned potential PET-MAD proposed. Each semilocal functional has its own relaxations, and any other method is a single point on those of r²SCAN+rVV10. A barrier is its top over the starting state, so it leaves out the larger climb from any lower structure on the way. On a free path the rows of atoms needn't reverse in step, so its barrier depends on the cell's size. The main method is r²SCAN+rVV10. The other methods have only the saddle that is highest in the main one. Barriers have no measured values. The nearest checks against measurements follow, for r²SCAN+rVV10. The steepest slope of a uniform reversal's energy against its polarisation, in stress-free cells, against alloy films' coercive fields: 4.0 times as large on 9 values (mark 50%). This missed our marks. In clamped AlScN it's 6 times. Films switch by nuclei and moving walls. That slope's relative changes, against those of coercive fields: the changes are 39% off; 12 of 14 go the right way. This met our marks."], "members": [{"member": "n = 0 (Ga48N48)", "r²SCAN+rVV10": 126.2, "r²SCAN": 120.0, "PBEsol": 118.5, "LDA": 126.6, "HSE06": 116.4}, {"member": "n = 2 (Ga46Dy2N48)", "r²SCAN+rVV10": 112.5, "r²SCAN": 105.7, "PBEsol": 105.4, "LDA": 113.5, "HSE06": 101.8}, {"member": "n = 4 (Ga44Dy4N48)", "r²SCAN+rVV10": 102.2, "r²SCAN": 95.9, "PBEsol": 95.9, "LDA": 103.1, "HSE06": 92.2}, {"member": "n = 8 (Ga40Dy8N48)", "r²SCAN+rVV10": 92.9, "r²SCAN": 87.9, "PBEsol": 87.4, "LDA": 93.4, "HSE06": 84.5}, {"member": "n = 12 (Ga36Dy12N48)", "r²SCAN+rVV10": 92.3, "r²SCAN": 85.2, "PBEsol": 85.6, "LDA": 92.9, "HSE06": 79.6}, {"member": "n = 16 (Ga32Dy16N48)", "r²SCAN+rVV10": 57.6, "r²SCAN": 51.7, "PBEsol": 54.5, "LDA": 60.5, "HSE06": 46.5}], "agreement": {"margin": 2.0, "all methods": {"on_each_member's_sign": {"agree": 6, "disagree": 0}, "on_each_pair's_order": {"agree": 14, "disagree": 0, "too_close_to_tell": 1}}, "r²SCAN against r²SCAN+rVV10": {"on_each_member's_sign": {"agree": 6, "disagree": 0}, "on_each_pair's_order": {"agree": 14, "disagree": 0, "too_close_to_tell": 1}, "mean_difference": -6.22, "mean_absolute_difference_as_percent_of_the_mean_size": 6.4, "mean_absolute_difference_in_changes_between_members_as_percent_of_their_mean_size": 3.2}, "PBEsol against r²SCAN+rVV10": {"on_each_member's_sign": {"agree": 6, "disagree": 0}, "on_each_pair's_order": {"agree": 14, "disagree": 0, "too_close_to_tell": 1}, "mean_difference": -6.07, "mean_absolute_difference_as_percent_of_the_mean_size": 6.2, "mean_absolute_difference_in_changes_between_members_as_percent_of_their_mean_size": 6.8}, "LDA against r²SCAN+rVV10": {"on_each_member's_sign": {"agree": 6, "disagree": 0}, "on_each_pair's_order": {"agree": 14, "disagree": 0, "too_close_to_tell": 1}, "mean_difference": 1.05, "mean_absolute_difference_as_percent_of_the_mean_size": 1.1, "mean_absolute_difference_in_changes_between_members_as_percent_of_their_mean_size": 3.5}, "HSE06 against r²SCAN+rVV10": {"on_each_member's_sign": {"agree": 6, "disagree": 0}, "on_each_pair's_order": {"agree": 14, "disagree": 0, "too_close_to_tell": 1}, "mean_difference": -10.5, "mean_absolute_difference_as_percent_of_the_mean_size": 10.7, "mean_absolute_difference_in_changes_between_members_as_percent_of_their_mean_size": 6.3}}}, {"quantity": "the polarisation that reverses by the layered hexagonal structure, in μC/cm²", "methods_and_checks": ["DFT, from structures that the learned potential PET-MAD proposed. Each semilocal functional has its own relaxations, and any other method is a single point on those of r²SCAN+rVV10. The nearest checks against measurements follow, for r²SCAN+rVV10. The polarisation, against the remanent one of AlScN, AlBN, AlYN, AlGdN, GaScN and ZnMgO films: 7% off on 15 values (mark 10%); the changes are 37% off; 6 of 6 go the right way. This met our marks."], "members": [{"member": "n = 0 (Ga48N48)", "r²SCAN+rVV10": 134.2, "r²SCAN": 133.5, "PBEsol": 133.7, "LDA": 136.6}, {"member": "n = 2 (Ga46Dy2N48)", "r²SCAN+rVV10": 131.3, "r²SCAN": 130.7, "PBEsol": 131.0, "LDA": 133.7}, {"member": "n = 4 (Ga44Dy4N48)", "r²SCAN+rVV10": 127.5, "r²SCAN": 126.9, "PBEsol": 127.3, "LDA": 129.9}, {"member": "n = 8 (Ga40Dy8N48)", "r²SCAN+rVV10": 121.2, "r²SCAN": 120.7, "PBEsol": 121.0, "LDA": 123.4}, {"member": "n = 12 (Ga36Dy12N48)", "r²SCAN+rVV10": 114.2, "r²SCAN": 113.9, "PBEsol": 114.1, "LDA": 116.3}, {"member": "n = 16 (Ga32Dy16N48)", "r²SCAN+rVV10": 107.7, "r²SCAN": 107.6, "PBEsol": 107.7, "LDA": 109.7}], "agreement": {"margin": 0.3, "all methods": {"on_each_member's_sign": {"agree": 6, "disagree": 0}, "on_each_pair's_order": {"agree": 15, "disagree": 0}}, "r²SCAN against r²SCAN+rVV10": {"on_each_member's_sign": {"agree": 6, "disagree": 0}, "on_each_pair's_order": {"agree": 15, "disagree": 0}, "mean_difference": -0.467, "mean_absolute_difference_as_percent_of_the_mean_size": 0.4, "mean_absolute_difference_in_changes_between_members_as_percent_of_their_mean_size": 2.1}, "PBEsol against r²SCAN+rVV10": {"on_each_member's_sign": {"agree": 6, "disagree": 0}, "on_each_pair's_order": {"agree": 15, "disagree": 0}, "mean_difference": -0.217, "mean_absolute_difference_as_percent_of_the_mean_size": 0.2, "mean_absolute_difference_in_changes_between_members_as_percent_of_their_mean_size": 1.6}, "LDA against r²SCAN+rVV10": {"on_each_member's_sign": {"agree": 6, "disagree": 0}, "on_each_pair's_order": {"agree": 15, "disagree": 0}, "mean_difference": 2.25, "mean_absolute_difference_as_percent_of_the_mean_size": 1.8, "mean_absolute_difference_in_changes_between_members_as_percent_of_their_mean_size": 1.6}}}]}